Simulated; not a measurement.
{"material": "amorphous SiO₂/largely crystalline HfO₂ with an oxide layer of 50% Li and 50% U", "family": "dipole layers between amorphous silica and largely crystalline hafnia", "design": {"dopant": "Li", "codopant": "U", "share": 50}, "added_cations_1e14_per_cm2": {"Li": 3.63, "U": 3.63}, "method": "Learned potentials made this structure. NEP89 quenched the two films, and PET-MAD relaxed them, and then, with every mass set to 25 u, melted the middle of the stack at 5000 K, held it at 3200 K for 4.5 ps, cooled it to 1400 K in 9 ps and then to 100 K, and relaxed it. r²SCAN at 500 eV (PAW, Γ point, dipole correction) then relaxed it for up to 12 steps, towards 0.12 eV/Å. Atoms tagged 0 stayed where the potentials put them, and those tagged 2 moved as one body. The undoped stacks' and crystalline oxides' values were calculated beforehand in the DFT code, with the same PAW files. A threshold shift is the vacuum step of a blank, which is the same stack with a layer of HfO₂, less this stack's.", "check_against_measurements": "This method missed its check: for six elements, differences between mean shifts were 0.32 V off, where 0.25 was allowed and predicting no change gives 0.44. That supports a large change's direction, and not its size. The other quantities are unchecked. No measured shift was compared for Li. No measured shift was compared for U.", "limits": "There is no silicon channel, gate metal or fixed charge, and the layer was put at the interface by hand. The potentials have no explicit long-range electrostatics. PET-MAD's energies favour large dipoles more than r²SCAN's do, so it probably exaggerates differences between layers. The slab's free faces can set its gap. The melt's height is fixed by an assumed volume for each oxide, which the added thickness mostly repeats.", "note": "This is one small glass. Its step scatters from glass to glass by 0.6 to 1.2 V, depending on the layer, so only the mean of many is a prediction. A state's shares are as the DFT code divides it among the atoms, and another division would give other shares.", "zero_of_the_shifts": "The blank only adds HfO₂ to HfO₂, which should shift nothing, yet its vacuum step lies 0.26 ± 0.05 V from that of the stack with no layer, for an unknown cause. So the zero of these shifts is unsure by about that much, and those from the blank were mostly more negative than the measured ones.", "threshold_shift_of_all_cells_V": {"mean": -0.603, "standard_error": 0.077, "cells": 122, "mean_from_the_stack_with_no_layer": -0.338}, "r2SCAN": {"vacuum_step_hafnia_less_silica_eV": -1.127, "slab_gap_eV": 1.401, "highest_filled_state_shares": {"O": 0.95, "Si": 0.0, "Hf": 0.05, "Li": 0.0, "U": 0.0}, "lowest_empty_state_shares": {"O": 0.11, "Si": 0.0, "Hf": 0.0, "Li": 0.0, "U": 0.89}, "threshold_shift_V": -0.212, "largest_force_left_eV_per_angstrom": 0.863, "dopants": {"Li": {"effective_coordination_number": 3.45, "oxygen_bond_angstrom": 1.979, "share_of_its_oxygens_on_Si": 0.33, "share_of_its_oxygens_on_Hf": 0.53}, "U": {"effective_coordination_number": 4.86, "oxygen_bond_angstrom": 2.046, "share_of_its_oxygens_on_Si": 0.52, "share_of_its_oxygens_on_Hf": 0.39}}, "Si_O_Si_bridges": 40, "oxygens_on_one_Si": 16, "O_O_bonds": 0}, "structure_from_the_learned_potentials": {"cell_angstrom": [10.5, 10.5, 29.0], "elements": "O Si O O O O Si O O O Si O O O Si O O Si O Si O Si O O O Si O Si Si O Si Si O O O O Si O O O O O Si O O O O O Si Si Si Si O O O O O O O O Si O O Si Si Si O O Si O Si O Hf O O O Hf Hf Hf O O O Hf Hf O O O Hf Hf O O Hf O O O O Hf O O Hf Hf Hf O O O O O O Hf O Hf O O O O O Hf O Hf Hf O Hf O Hf O O O O O O Hf O Hf O O O O O Hf Hf O O O O Li U Li O O O U O O Li O O U O U O O O Li O O O", "tags": "1010111101100101101110101000101111011100001000010010101001000001011011002222222111221221121211111221122211222111212121212121212122112212121112111111111111111111111111", "positions_angstrom": [[9.935, 10.102, 14.446], [9.276, 6.598, 8.806], [6.131, 1.727, 16.555], [2.996, 5.014, 5.089], [6.393, 2.622, 10.902], [10.343, 9.301, 11.639], [9.111, 5.221, 11.566], [8.29, 0.596, 10.983], [1.563, 6.036, 6.82], [8.912, 6.344, 10.381], [9.874, 0.278, 11.279], [9.256, 2.443, 7.374], [2.486, 1.594, 8.814], [1.924, 10.379, 13.707], [8.118, 1.306, 7.263], [7.463, 0.204, 14.878], [1.474, 5.235, 10.655], [5.619, 5.34, 8.36], [2.908, 0.5, 11.07], [1.82, 1.333, 10.218], [9.754, 5.962, 12.87], [3.418, 9.474, 7.343], [3.661, 4.385, 11.969], [8.483, 7.932, 8.288], [4.052, 8.922, 11.51], [4.455, 5.193, 5.792], [5.246, 6.572, 5.43], [1.819, 4.564, 6.156], [0.493, 0.697, 13.901], [4.248, 5.209, 7.45], [4.159, 10.122, 10.431], [0.765, 3.854, 10.245], [0.992, 9.38, 16.44], [9.804, 3.924, 10.913], [0.328, 7.123, 8.752], [5.942, 6.697, 12.654], [8.487, 9.496, 14.624], [1.667, 2.751, 10.962], [0.644, 3.569, 8.661], [4.739, 2.2, 7.506], [10.146, 8.079, 6.378], [4.772, 8.794, 6.767], [0.456, 6.1, 14.022], [6.522, 4.073, 7.841], [7.016, 1.912, 6.229], [3.622, 9.763, 8.946], [6.17, 6.789, 7.888], [5.657, 0.197, 10.391], [5.922, 2.996, 6.75], [5.887, 7.631, 6.514], [6.935, 1.24, 10.272], [8.675, 8.676, 6.862], [10.37, 1.264, 12.531], [8.685, 10.321, 6.911], [0.321, 0.758, 10.014], [0.257, 4.085, 6.053], [2.465, 3.141, 6.678], [0.228, 5.799, 15.598], [2.119, 8.528, 7.196], [7.323, 1.287, 8.677], [10.026, 3.853, 7.507], [3.101, 0.407, 6.61], [5.366, 3.873, 5.49], [6.344, 7.843, 13.665], [0.922, 7.451, 7.259], [7.144, 7.995, 16.527], [4.419, 7.784, 18.444], [9.201, 5.213, 7.907], [2.378, 5.321, 12.005], [5.532, 5.279, 9.963], [3.167, 1.871, 7.358], [7.318, 8.254, 6.024], [9.603, 2.369, 22.381], [8.248, 9.372, 23.842], [2.998, 5.868, 23.852], [8.248, 5.868, 23.843], [9.616, 5.867, 22.375], [6.946, 4.116, 23.481], [9.616, 9.37, 22.373], [9.365, 5.874, 20.351], [3.694, 2.335, 16.38], [9.01, 0.357, 17.946], [1.701, 7.618, 23.482], [6.953, 7.619, 23.473], [7.17, 7.031, 17.814], [8.19, 0.632, 21.891], [5.798, 2.371, 23.91], [0.4, 5.68, 17.654], [8.219, 7.452, 19.71], [2.94, 4.111, 21.9], [4.006, 4.132, 18.376], [1.693, 0.62, 23.489], [6.348, 1.025, 19.137], [1.675, 9.293, 19.535], [8.996, 2.364, 20.143], [2.002, 7.203, 17.612], [2.596, 0.759, 19.831], [0.546, 2.369, 23.911], [5.469, 4.116, 22.097], [1.801, 2.21, 16.642], [2.626, 4.09, 19.818], [4.364, 5.869, 22.379], [0.22, 4.116, 22.098], [5.808, 5.874, 23.901], [6.302, 9.339, 16.967], [4.075, 2.34, 20.224], [2.952, 7.621, 21.897], [5.468, 0.623, 22.097], [4.351, 2.37, 22.388], [6.876, 5.954, 19.996], [8.132, 0.499, 19.772], [9.416, 4.452, 18.203], [5.809, 9.367, 23.903], [3.91, 9.526, 16.127], [5.478, 7.62, 22.085], [9.506, 9.39, 20.105], [6.946, 0.622, 23.48], [1.533, 5.803, 19.594], [4.363, 9.37, 22.381], [3.562, 7.503, 16.375], [2.989, 2.372, 23.87], [2.769, 7.51, 19.679], [8.19, 4.11, 21.893], [5.394, 5.68, 18.53], [0.556, 5.872, 23.906], [4.05, 9.426, 20.343], [2.997, 9.372, 23.853], [4.08, 5.889, 20.217], [0.22, 0.623, 22.098], [2.938, 0.632, 21.902], [5.332, 9.655, 18.799], [0.802, 7.669, 13.735], [1.695, 4.116, 23.488], [8.24, 2.371, 23.86], [1.588, 5.085, 13.412], [0.23, 7.619, 22.088], [3.943, 0.605, 18.334], [8.203, 7.621, 21.888], [5.063, 2.39, 18.15], [8.167, 4.28, 19.73], [6.991, 9.143, 19.808], [0.556, 9.366, 23.904], [1.511, 2.464, 20.111], [5.377, 9.158, 13.785], [7.911, 1.16, 16.496], [2.485, 8.597, 12.866], [9.398, 7.926, 12.239], [6.522, 3.868, 18.566], [5.746, 4.007, 13.685], [1.423, 3.859, 17.666], [5.273, 0.239, 15.252], [4.693, 5.96, 16.671], [2.74, 6.892, 11.885], [4.669, 3.223, 14.955], [1.218, 0.972, 18.102], [0.771, 1.845, 15.006], [5.749, 4.528, 11.914], [7.908, 8.49, 13.448], [0.11, 9.433, 18.022], [4.841, 1.465, 13.949], [3.25, 7.486, 14.433], [7.749, 4.673, 12.121], [0.032, 2.66, 18.952], [8.592, 8.582, 16.016], [6.449, 7.323, 15.234], [9.807, 7.449, 18.267]]}, "structure_after_r2SCAN": {"cell_angstrom": [10.5, 10.5, 29.0], "elements": "O Si O O O O Si O O O Si O O O Si O O Si O Si O Si O O O Si O Si Si O Si Si O O O O Si O O O O O Si O O O O O Si Si Si Si O O O O O O O O Si O O Si Si Si O O Si O Si O Hf O O O Hf Hf Hf O O O Hf Hf O O O Hf Hf O O Hf O O O O Hf O O Hf Hf Hf O O O O O O Hf O Hf O O O O O Hf O Hf Hf O Hf O Hf O O O O O O Hf O Hf O O O O O Hf Hf O O O O Li U Li O O O U O O Li O O U O U O O O Li O O O", "tags": "1010111101100101101110101000101111011100001000010010101001000001011011002222222111221221121211111221122211222111212121212121212122112212121112111111111111111111111111", "positions_angstrom": [[9.689, 9.944, 14.254], [9.276, 6.598, 8.806], [5.577, 1.42, 16.397], [2.996, 5.014, 5.089], [6.302, 2.43, 10.896], [10.39, 9.213, 11.584], [8.948, 5.051, 11.453], [8.277, 0.406, 10.885], [1.563, 6.036, 6.82], [8.903, 6.298, 10.376], [9.853, 0.194, 11.192], [9.256, 2.443, 7.374], [2.486, 1.594, 8.814], [1.683, 10.335, 13.592], [8.118, 1.306, 7.263], [7.218, 0.088, 14.717], [1.251, 5.15, 10.818], [5.619, 5.34, 8.36], [2.96, 0.545, 11.062], [1.82, 1.289, 10.201], [9.498, 5.586, 12.868], [3.418, 9.474, 7.343], [3.444, 4.185, 12.122], [8.483, 7.932, 8.288], [3.811, 8.836, 11.471], [4.455, 5.193, 5.792], [5.246, 6.572, 5.43], [1.819, 4.564, 6.156], [0.25, 0.596, 13.858], [4.248, 5.209, 7.45], [4.129, 10.047, 10.448], [0.639, 3.77, 10.256], [0.56, 9.379, 16.407], [9.608, 3.754, 10.762], [0.328, 7.123, 8.752], [5.786, 6.478, 12.493], [8.24, 9.364, 14.508], [1.523, 2.661, 10.982], [0.644, 3.569, 8.661], [4.739, 2.2, 7.506], [10.146, 8.079, 6.378], [4.772, 8.794, 6.767], [0.146, 5.929, 13.994], [6.522, 4.073, 7.841], [7.016, 1.912, 6.229], [3.622, 9.763, 8.946], [6.17, 6.789, 7.888], [5.68, -0.016, 10.412], [5.922, 2.996, 6.75], [5.887, 7.631, 6.514], [6.9, 1.085, 10.243], [8.675, 8.676, 6.862], [10.203, 1.192, 12.456], [8.685, 10.321, 6.911], [0.358, 0.614, 9.962], [0.257, 4.085, 6.053], [2.465, 3.141, 6.678], [-0.165, 5.755, 15.552], [2.119, 8.528, 7.196], [7.323, 1.287, 8.677], [10.026, 3.853, 7.507], [3.101, 0.407, 6.61], [5.366, 3.873, 5.49], [6.249, 7.568, 13.534], [0.922, 7.451, 7.259], [6.836, 7.783, 16.338], [3.823, 7.708, 18.371], [9.201, 5.213, 7.907], [2.216, 5.197, 12.133], [5.355, 5.198, 9.935], [3.167, 1.871, 7.358], [7.318, 8.254, 6.024], [8.939, 2.339, 22.206], [7.584, 9.343, 23.667], [2.333, 5.839, 23.677], [7.584, 5.838, 23.668], [8.952, 5.838, 22.2], [6.282, 4.086, 23.306], [8.952, 9.34, 22.198], [8.711, 5.829, 20.164], [3.286, 2.475, 16.146], [8.334, 0.265, 17.808], [1.037, 7.589, 23.307], [6.289, 7.59, 23.298], [6.725, 6.867, 17.645], [7.525, 0.603, 21.716], [5.134, 2.341, 23.735], [-0.151, 5.572, 17.62], [7.573, 7.425, 19.553], [2.276, 4.081, 21.726], [3.445, 4.168, 18.193], [1.029, 0.591, 23.314], [5.6, 0.961, 18.926], [1.003, 9.231, 19.473], [8.293, 2.302, 19.95], [1.398, 7.186, 17.55], [1.891, 0.707, 19.702], [-0.119, 2.339, 23.736], [4.804, 4.087, 21.922], [1.488, 2.056, 16.655], [2.049, 4.013, 19.648], [3.699, 5.839, 22.204], [-0.444, 4.087, 21.923], [5.144, 5.844, 23.726], [5.926, 9.106, 16.635], [3.464, 2.355, 20.038], [2.288, 7.591, 21.722], [4.803, 0.593, 21.922], [3.687, 2.34, 22.213], [6.212, 5.906, 19.835], [7.402, 0.414, 19.583], [8.863, 4.337, 18.052], [5.145, 9.338, 23.728], [3.562, 9.523, 16.445], [4.814, 7.591, 21.91], [8.793, 9.338, 19.951], [6.282, 0.592, 23.305], [0.909, 5.713, 19.469], [3.699, 9.341, 22.206], [2.946, 7.598, 16.338], [2.325, 2.342, 23.695], [2.133, 7.434, 19.553], [7.526, 4.08, 21.718], [4.8, 5.695, 18.344], [-0.108, 5.843, 23.73], [3.439, 9.534, 20.071], [2.333, 9.342, 23.678], [3.436, 5.841, 20.069], [-0.445, 0.594, 21.923], [2.274, 0.603, 21.727], [4.594, 9.681, 18.421], [0.406, 7.48, 13.498], [1.031, 4.086, 23.313], [7.576, 2.341, 23.686], [1.426, 5.005, 13.547], [-0.434, 7.59, 21.913], [3.043, 0.839, 18.053], [7.539, 7.591, 21.713], [4.494, 2.44, 17.92], [7.548, 4.228, 19.542], [6.281, 9.082, 19.431], [-0.109, 9.336, 23.729], [0.878, 2.424, 19.98], [5.28, 8.873, 13.754], [7.481, 1.131, 16.343], [2.042, 8.55, 12.63], [9.341, 7.808, 12.201], [5.965, 3.85, 18.28], [5.596, 3.737, 13.576], [0.936, 3.715, 17.577], [5.008, 0.005, 15.036], [4.168, 6.127, 16.448], [2.638, 6.751, 11.98], [3.996, 3.012, 14.445], [0.44, 0.878, 18.046], [0.455, 1.69, 15.013], [5.549, 4.322, 11.836], [7.766, 8.32, 13.305], [-0.492, 9.385, 17.914], [4.4, 1.174, 13.768], [2.806, 7.946, 14.347], [7.521, 4.556, 11.855], [-0.622, 2.535, 18.775], [8.301, 8.482, 15.915], [6.427, 6.94, 15.032], [9.258, 7.4, 18.163]]}, "run_times": ["melt and quench of 2 cells with the learned potential PET-MAD, 64 runs (166 atoms): 2,204 to 5,526 s each on 4 vCPUs (AMD EPYC, Intel Xeon).", "r²SCAN relaxation, 127 runs (166 atoms): 460 to 5,782 s each on 16 vCPUs (AMD EPYC, Intel Xeon).", "HSE06 single point, 4 runs (166 atoms): 668 to 1,312 s each on 16 vCPUs (AMD EPYC, Intel Xeon)."]}